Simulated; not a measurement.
{"property": "binding of a point defect to a dislocation", "host": "InP", "host_structure": "zinc-blende", "dislocation": "Lomer edge dislocation", "burgers_vector": "1/2⟨110⟩, 4.18 Å long", "line": "⟨110⟩", "glide_plane": "{001}", "core": "In core", "form": "5/7 ring (rings as seen along the line)", "defect": "Si in place of P", "series": ["Substitutes for P, and its vacancy, at the Lomer edge dislocation (In core) in InP, by defect", "Si in place of P at the dislocations of InP, by dislocation"], "definition": "The defect's energy in the perfect crystal less that at its best place found at the core, each over the same cell without it, so that a positive value means attraction. The defect is defined by the atoms added and removed, and may take any shape. The main value has the Fermi level at the middle of each method's own gap, and on each side the charge that HSE06 makes stable there, among those found. The cores' own bands keep their filling.", "cell": "A periodic cell of 560 atoms, 16.7 Å long along the line, has two straight dislocations of opposite sign. Each lies 21 Å from the nearest other, and the cell was strained to cancel its mean stress, except along the line. The two cores are chemically unlike, and can carry opposite charges, which shifts each one's electrostatic potential. One dislocation takes the defect.", "method": "Plane-wave PAW DFT in our DFT code, at 0 K, with no vibrations or spin–orbit coupling. Every run has a cutoff of 330 eV (the middle of its fade, and below the program's default for many elements) and Gaussian smearing of 0.01 eV. r²SCAN relaxed the structures, at its own lattice. The values in HSE06 and a dielectric-dependent r²SCAN hybrid (10.3% exact exchange, which is 1/ε∞ in r²SCAN) are single points on those. Each supercell's energy follows our DFT code's search for lower electronic states, magnetic ones included. The reference is a perfect supercell of 576 atoms with the same length along the line. Forces are under 0.02 eV/Å, at the k-point (¼, ¼, ¼). Charged cells have Kumagai and Oba's correction, with r²SCAN's static permittivity (a mean of 12.7), and the two cells are aligned by the potential at the atoms farthest from the cores. A charge counts only where our own test finds its carriers bound to the defect, and not spread through the cell or along a core. A carrier that only a hybrid's own relaxation would trap is missed.", "search": "At the core the learned potential PET-MAD made 55 relaxations, from unlike sites and from random leaps. At each charge of the main search another learned potential relaxed 35 starts. DFT relaxed 22 structures: the lowest of those and some sites picked for their strain or bonding, and at other charges its own lowest and some with a bond opened. The perfect crystal was searched likewise, with 5 in DFT.", "known_errors": "This kind of calculation missed its small check against measurements. In Si, r²SCAN binds neutral O 44% and neutral B 90% more strongly than measured, and neutral Au 53% more weakly, though measurements average over sites. A weaker check of sites, mostly against images of nitride alloys, passed with 9 of 10: in eight cases in GaN, AlN and diamond (four from one experiment) r²SCAN puts the solute on the observed side of the core, as its size alone would, and in GaN it picks the dislocation that gathers more Al, but not the one that gathers more Mg. Binding energies in other hosts, and the charge levels, are unchecked. In 15 repeats, a cell with 1.8 times the atoms changed r²SCAN's binding by 0.025 eV (3%) on average, and by up to 0.08 eV (20%) for a charged dopant in GaAs. In 5, a longer line changed it by 0.016 eV (1%) on average. In 29 random cases, two searches from different seeds, one twice as wide and neither with exchanges of atoms, gave main values within 0.05 eV in 25. For a vacancy and an interstitial in SiC they differed by 0.6 and 0.7 eV (19 and 66%). In 6 cases the energy at some charge differed by over 0.1 eV, so the other charges and the levels are less sure. On 67 bindings in 14 semiconductors, r²SCAN in VASP differed by 0.024 eV (2%) on average, and at most by 0.18 eV (43%), for Cu in InP. That leaves out five in which VASP ended in another spin state, and those in which it gave no value. In 58 tests of r²SCAN, PBEsol and RPBE on small cells, these settings gave forces within 0.5% of those at 600 eV with the default cores.", "doubts": ["A charged defect's binding here includes the electrostatic potential of a charged line, which depends on the distance to the other core, and in a real crystal on its screening.", "Some of these results are doubtful; see the notes after them."], "charge": {"at_the_core": 1, "in_the_perfect_crystal": -1}, "binding_energy_eV": {"r²SCAN": 0.48, "HSE06": 0.74, "dielectric-dependent r²SCAN hybrid": 0.56}, "agreement": "All find attraction. They span 0.26 eV, or 44% of their mean size.", "by_charge": {"+3": {"r²SCAN at the core": "4 In at 2.62–2.70 Å, 0.0 μB, but not stable while the clean core is neutral, so the core itself may hold these carriers", "r²SCAN in the perfect crystal": "not calculated"}, "+2": {"r²SCAN at the core": "4 In at 2.62–2.70 Å, 1.0 μB, but not stable while the clean core is neutral, so the core itself may hold these carriers", "r²SCAN in the perfect crystal": "not calculated"}, "+1": {"r²SCAN at the core": "4 In at 2.62–2.71 Å, 0.0 μB", "r²SCAN in the perfect crystal": "leaves holes in a band"}, "0": {"r²SCAN at the core": "4 In at 2.62–2.71 Å, 1.0 μB", "r²SCAN in the perfect crystal": "4 In at 2.54–2.57 Å, 1.0 μB", "binding_eV": {"r²SCAN": 0.98, "HSE06": 1.15}}, "−1": {"r²SCAN at the core": "4 In at 2.62–2.72 Å, 0.0 μB", "r²SCAN in the perfect crystal": "4 In at 2.53 Å, 0.0 μB", "binding_eV": {"r²SCAN": 0.55, "HSE06": 0.56}}}, "charge_levels": {"about": "Transitions between the charges that count, in eV above the perfect crystal's valence edge, so with no shallow, hydrogen-like ones. HSE06 has only the charges that r²SCAN makes stable in or near its gap, at the core or in the crystal. The core's are given only within the window in which the clean core stays neutral, as judged by the clean array's bands and by opening a bond to trap two carriers.", "r²SCAN": {"crystal's_gap": 1.03, "in_the_perfect_crystal": {"0/−1": 0.08}, "window": [0.37, 0.61], "at_the_core": {"+1/0": 0.45, "0/−1": 0.51}, "binding_eV_with_the_Fermi_level_at_the_window's_ends": [0.77, 0.55]}, "HSE06": {"crystal's_gap": 1.36, "in_the_perfect_crystal": {"0/−1": 0.14}, "window": [0.59, 0.91], "at_the_core": {"+1/−1": 0.77}, "binding_eV_with_the_Fermi_level_at_the_window's_ends": [0.92, 0.56]}}, "by_place": {"about": "r²SCAN's binding at each unlike place that it relaxed, with the charge −1 there and in the perfect crystal. ", "columns": ["x from the core's middle (Å)", "y", "the clean site's volume (% over the crystal's)", "nearest atoms", "binding (eV)"], "rows": [[0.0, 2.4, 22.1, "4 In at 2.62–2.72 Å", 0.55], [-4.5, 2.8, 3.2, "4 In at 2.55–2.64 Å", 0.13], [-10.3, -9.0, -0.3, "4 In at 2.52–2.54 Å", 0.0, "between the dislocations"], [-3.0, -0.2, 1.1, "4 In at 2.50–2.62 Å", -0.13], [0.0, -6.3, -5.9, "4 In at 2.48–2.50 Å", -0.65]]}, "structures_in_r²SCAN": {"about": "Of the main states. Atoms are given in Å from the guest, with z along the line, and at the core y normal to {001}. The crystal's nearest neighbours are 2.56 Å apart. A Löwdin charge depends on its basis, and suits only a comparison of the two places.", "clean_core": {"period_ang": 4.18, "in_8.35_ang_of_line": {"rings_of_3_4_5_or_7_atoms": {"5": 4, "7": 4}, "atoms_without_their_four_usual_neighbours": {"In bonded to 1 In and 3 P": 4}}, "shortest_and_longest_bonds_ang": {"In–P": [2.47, 2.79], "In–In": [2.74, 2.74]}, "least_and_greatest_bond_angle_deg": [99, 133]}, "at_the_core": {"ang_from_the_core's_middle": 2.4, "side": "away from the extra half-plane (stretched)", "clean_site's_Voronoi_volume_percent_over_the_crystal's": 22.1, "clean_site's_neighbours": {"In": 4}, "electron's_potential_energy_at_the_clean_site_over_the_far_atoms'_eV": -0.22, "nearest_atoms": "4 In at 2.62–2.71 Å", "ang_off_its_site": 0.01, "host_atoms_that_moved_over_0.3_bonds": 0, "Lowdin_charge_e": -0.24, "moment_added_to_the_cell_muB": 0.0, "charge_correction_eV": 0.05, "atoms": ["Si 0.00 0.00 0.00", "In 0.00 1.61 -2.07", "In 0.00 1.61 2.07", "In -2.44 -1.17 0.04", "In 2.44 -1.17 0.03", "P 0.00 0.02 4.19", "P 0.00 0.03 -4.21", "P 2.10 3.26 2.10", "P -2.10 3.26 2.10", "P -2.10 3.26 -2.11", "P 2.10 3.26 -2.11", "P -3.13 -2.55 -2.09", "P 3.13 -2.55 -2.09", "P 3.13 -2.58 2.09", "P -3.13 -2.58 2.09", "P -4.55 0.39 -0.01", "P 4.55 0.39 -0.01"]}, "in_the_perfect_crystal": {"nearest_atoms": "4 In at 2.53 Å", "ang_off_its_site": 0.0, "host_atoms_that_moved_over_0.3_bonds": 0, "Lowdin_charge_e": -0.29, "moment_added_to_the_cell_muB": 0.0, "charge_correction_eV": 0.05, "atoms": ["Si 0.00 0.00 0.00", "In -1.20 0.84 2.07", "In -1.19 0.85 -2.07", "In 2.39 0.84 0.00", "In 0.00 -2.53 0.00", "P -0.01 0.01 4.19", "P -0.01 0.01 -4.19", "P 2.44 3.42 0.00", "P -3.63 0.01 -2.11", "P -2.41 -3.44 0.00", "P 1.21 -3.44 2.09", "P -1.22 3.42 2.11", "P -3.63 0.01 2.11", "P -1.22 3.42 -2.11", "P 3.64 0.01 -2.09", "P 1.21 -3.44 -2.09", "P 3.64 0.01 2.09"]}}, "notes_on_the_results": {"doubts": ["Atoms over two bonds from the defect moved by up to 0.7 Å, so the core has shifted or been rebuilt, and the value holds for one defect in each 17 Å of line.", "So whatever happens over about 5 Å from a core may owe more to the cell than to a lone dislocation."]}, "run_times": ["r²SCAN relaxation of the host alone in the dipole's cell, with a search for lower electronic states, in our DFT code (560 atoms): 52 s on one H200.", "a search of a defect's sites and shapes, with the learned potential PET-MAD, 2 runs (560 to 576 atoms): 136 to 162 s each on 16 vCPUs (AMD EPYC, Intel Xeon).", "r²SCAN relaxation of the defect in the dipole's cell, with a search for lower electronic states, in our DFT code, 22 runs (560 atoms): 49 to 107 s each on one H100.", "relaxations with a learned potential, and not DFT, 8 runs (560 to 576 atoms): 4 to 9 s each on one shared H100.", "r²SCAN relaxation of the host after the guest has left, in the dipole's cell, with a search for lower electronic states, in our DFT code, 3 runs (560 atoms): 76 to 77 s each on one H100.", "HSE06 single point of the defect in the dipole's cell, with a search for lower electronic states, in our DFT code, 5 runs (560 atoms): 107 to 121 s each on one H100.", "HSE06 single point of the host alone in the dipole's cell, with a search for lower electronic states, in our DFT code (560 atoms): 99 s on one H200.", "r²SCAN relaxation of carriers that the clean core traps, in the dipole's cell, with a search for lower electronic states, in our DFT code (560 atoms): 52 s on one H200.", "HSE06 single point of carriers that the clean core traps, in the dipole's cell, with a search for lower electronic states, in our DFT code (560 atoms): 107 s on one H100.", "r²SCAN relaxation of carriers that the clean core traps, in the dipole's cell, with a search for lower electronic states, in our DFT code (560 atoms): 63 s on one H100.", "dielectric-dependent r²SCAN hybrid single point of the defect in the dipole's cell, with a search for lower electronic states, in our DFT code (560 atoms): 141 s on one H100.", "dielectric-dependent r²SCAN hybrid single point of the host alone in the dipole's cell, with a search for lower electronic states, in our DFT code (560 atoms): 132 s on one H200.", "r²SCAN relaxation of the host alone in the perfect supercell, with a search for lower electronic states, in our DFT code (576 atoms): 46 s on one H100.", "r²SCAN relaxation of the defect in the perfect supercell, with a search for lower electronic states, in our DFT code, 5 runs (576 atoms): 54 to 109 s each on one H100.", "HSE06 single point of the defect in the perfect supercell, with a search for lower electronic states, in our DFT code, 2 runs (576 atoms): 117 to 177 s each on one H100.", "HSE06 single point of the host alone in the perfect supercell, with a search for lower electronic states, in our DFT code (576 atoms): 111 s on one H200.", "dielectric-dependent r²SCAN hybrid single point of the defect in the perfect supercell, with a search for lower electronic states, in our DFT code (576 atoms): 161 s on one H100.", "dielectric-dependent r²SCAN hybrid single point of the host alone in the perfect supercell, with a search for lower electronic states, in our DFT code (576 atoms): 148 s on one H200."]}